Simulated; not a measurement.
{"formula": "CoFeTe4", "space_group": "P2/m", "property": "one free layer's structure and bands, and the energy to peel it off the crystal", "method": {"name": "r²SCAN+rVV10", "program": "dft", "known_error": "Layers with moments or a Hubbard U are all but untested against measurement, and in our tests of r²SCAN+rVV10 on others its exfoliation energies lay within the wide scatter of measurements for three crystals and 35% under the one measurement for a fourth, and of gapless layers only graphene has been compared, whose work function it put 0.3 eV too low."}, "notes": ["Energies are for each Å² that the layer has in the crystal.", "The layer's values leave out spin–orbit coupling.", "The free layer keeps the order of spins that it has within the crystal, and no other was tried.", "r²SCAN can give a metal moments that the real one lacks, so the layer's may be false, and so may the bands that it has with them.", "The shortest contact between the crystal's layers is Te–Te.", "The layer was relaxed with about 14 Å of vacuum between its images, keeping its symmetry, and wasn't tested for distortions or unstable vibrations. Its cell is converged to about 0.3% by its stress, with any steps made between relaxations in fixed cells.", "The space group and the ground state are the bulk crystal's, as are the sizes of the errors in the later notes, though their warnings about the method hold for the layer too.", "The remaining notes are on the crystal's structure and ground state.", "r²SCAN+rVV10 can give a metal moments that are too large, or that the real one lacks, and can choose the wrong order."], "caution": "Some of these results are doubtful; see the notes after them.", "values": {"exfoliation_energy_meV_per_Å2": 27.8, "exfoliation_energy_meV_per_atom": 117, "exfoliation_energy_without_relaxing_the_layer_meV_per_Å2": 38.6, "layer_band_gap_eV": 0.0, "layer_states_at_fermi_level_per_eV_per_atom": 0.43, "layer_work_function_eV": 4.89, "layer_magnetic_order": "antiferromagnetic", "layer_thickness_between_outermost_nuclei_Å": 3.01, "layer_strain_when_freed_percent": {"least": -5.8, "greatest": -3.4}, "layer_spacing_in_the_crystal_Å": 5.56, "shortest_contact_between_layers_Å": 3.51}, "structure": {"free_layer": {"layer_group_in_its_standard_setting": "p2/m11", "cell": {"a": 6.28, "b": 7.341, "gamma": 90.0}, "columns": ["element", "x", "y", "height_Å", "moment_within_its_sphere_μB"], "atoms": [["Co", 0.5, 0.25, 0.0, 0.0], ["Co", 0.5, 0.75, 0.0, 0.0], ["Fe", 0.0, 0.0, 0.0, -2.45], ["Fe", 0.0, 0.5, 0.0, 2.45], ["Te", 0.1758, 0.25, -1.507, 0.0], ["Te", 0.1758, 0.75, -1.507, 0.0], ["Te", 0.6545, 0.0, -1.48, 0.02], ["Te", 0.6545, 0.5, -1.48, -0.02], ["Te", 0.3455, 0.0, 1.48, 0.02], ["Te", 0.3455, 0.5, 1.48, -0.02], ["Te", 0.8242, 0.25, 1.507, 0.0], ["Te", 0.8242, 0.75, 1.507, 0.0]], "relaxed_in": "r²SCAN+rVV10"}, "bulk_crystal": {"cell": {"a": 5.559, "b": 3.798, "c": 6.665, "beta": 91.09}, "sites": [["Co", "1a", 0, 0, 0], ["Fe", "1f", 0, 0.5, 0.5], ["Te", "2m", 0.2443, 0, 0.3267], ["Te", "2n", 0.2407, 0.5, 0.8456]], "relaxed_in": "r²SCAN+rVV10", "starting_structure": "a calculated one from the Alexandria database"}}, "ground_state": {"method": "r²SCAN+rVV10", "program": "dft", "energy_above_hull_meV_per_atom": 49, "magnetic_order": "antiferromagnetic"}, "notes_on_the_results": {"notes": ["The cell given is the layer's magnetic one, with 2 times the area of its chemical cell.", "The layer's energy falls unusually far as it relaxes. That may mean that its electrons have settled in another state than the crystal's, and then its values are false."]}, "run_times": {"this_property": ["r²SCAN+rVV10 single point, 11 runs (12 atoms, spin-polarised): from 32 s (72 k-points, cell with vacuum) to 3.9 min (864 k-points) on 16 vCPUs (AMD EPYC), summing to 27 min.", "r²SCAN+rVV10 relaxation in a fixed cell, 7 runs (12 atoms, 72 k-points, spin-polarised, cell with vacuum): from 37 s (3 steps) to 69 s (5 steps) on 16 vCPUs (AMD EPYC), summing to 5.6 min.", "r²SCAN+rVV10 single point with band energies (12 atoms, 72 k-points, bands at 106 k-points, spin-polarised, cell with vacuum): 78 s on 16 vCPUs (AMD EPYC).", "Together these used 9.1 vCPU-hours."]}}